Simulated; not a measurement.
{"formula": "AgI", "space_group": "P6_3mc", "property": "electronic permittivity and Born charges", "method": {"name": "HSE06 perturbation theory, with the ions held, on the structure from r²SCAN+rVV10", "program": "dft", "known_error": "In our tests of HSE06 on 19 crystals without moments, the electronic permittivity was typically 2% from the measured one, and at worst 35% too low."}, "notes": ["The indices and the reflectance, at normal incidence, hold well below the gap and above the vibrations, and the polarisability is by Clausius and Mossotti's relation. A single permittivity is a mean over directions, and the single index and the reflectance follow from the mean electronic permittivity. The principal indices are listed lowest first, and the birefringence is their spread.", "Tensors have x along a and y in the plane of a and b, and a Born tensor is that of the atom at its site's listed position, with a row for each direction of the field.", "The structure's stability wasn't tested in HSE06.", "The values leave out spin–orbit coupling.", "The remaining notes are on the crystal's structure and ground state.", "A real form can lie above another if it is made at high pressure or temperature. DFT can also misrank two forms, as r²SCAN puts rutile above anatase, and hcp Co above bcc.", "r²SCAN+rVV10 puts Cu's and Ag's filled d levels too high, so such a compound's gap is typically 1 to 2 eV too narrow, and can close.", "With spin–orbit coupling a gap in r²SCAN+rVV10 is usually too narrow, so it needn't be nearer the real one than the gap without."], "structure": {"cell": {"a": 4.605, "c": 7.539}, "sites": [["Ag", "2b", "1/3", "2/3", 0], ["I", "2b", "1/3", "2/3", 0.3742]], "relaxed_in": "r²SCAN+rVV10", "starting_structure": "a measured one from the Crystallography Open Database"}, "values": {"electronic_permittivity": 4.38, "refractive_index": 2.09, "principal_refractive_indices": [2.088, 2.088, 2.103], "birefringence": 0.015, "reflectance_below_the_gap": 0.125, "electronic_polarisability_Å3_per_formula_unit": 8.76, "electronic_permittivity_tensor": [[4.36, 0, 0], [0, 4.36, 0], [0, 0, 4.42]], "born_charges_e": [{"site": "Ag", "mean": 1.18, "tensor": [[1.17, 0, 0], [0, 1.17, 0], [0, 0, 1.21]]}, {"site": "I", "mean": -1.18, "tensor": [[-1.17, 0, 0], [0, -1.17, 0], [0, 0, -1.21]]}]}, "measured": ["Measured: electronic permittivity 4.2 (β (wurtzite)).", "Measured: refractive index 2.22 (wurtzite).", "Measured: refractive index 2.22 (printed as n_e).", "Measured: size of the birefringence 0.01 (iodyrite, single crystal, at 589 nm)."], "ground_state": {"method": "r²SCAN+rVV10", "program": "dft", "energy_above_hull_meV_per_atom": 22, "magnetic_order": "none"}, "notes_on_the_results": {"notes": ["The remaining notes are on the crystal's structure and ground state.", "The crystal lies 22 meV per atom above another structure of this formula, one from the Materials Project in space group P6_3mc too but with its atoms arranged differently."]}, "run_times": {"this_property": ["HSE06 single point (4 atoms, 48 k-points): 8 s on 16 vCPUs (AMD EPYC).", "HSE06 DFPT permittivity and Born charges with their ground state (4 atoms, 48 k-points, 600-point k-mesh for the field's response in a reduced basis, 864-point k-mesh for the sum of the electric susceptibility, 18-point k-mesh for the exact exchange in that response): 12 min on 16 vCPUs (Intel Xeon).", "Together these used 3.4 vCPU-hours."]}}